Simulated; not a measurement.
{"formula": "Sc5MgCo4", "space_group": "P4/mmm", "property": "optical response and colour of a metal", "method": {"name": "r²SCAN", "program": "dft", "known_error": "In our tests on 21 metals, its reflectance near 633 nm missed the measured one by 4 percentage points in the median, but by 19 to 28 in copper, TiN and AuAl₂, and in an earlier test by 38 in VN."}, "notes": ["The spectrum is that of independent particles, without local fields or spin–orbit coupling. The free electrons' damping isn't calculated, but taken as 0.1 eV. The transitions between bands are smeared by 0.1 eV, and their lifetimes, which would smooth peaks and dips, are left out.", "A reflectance is a flat surface's at normal incidence, and the colour is that of its mirror reflection in daylight. They and ε are means over polarisations. The film is free-standing and has that mean ε, and the sunlight is AM1.5G. The sphere is far smaller than the wavelength, and a value for a range is a mean over photon energy. The dip is the lowest clear local minimum from 390 to 750 nm, and its place is only rough.", "These are the figures of the magnetic order that is given, and can change much with that order. The plasma energy and colour can be far off if the moments are false.", "The lowest plasmon is taken as the first energy at which ε₁ rises through zero with an ε₂ under 2, or under 5 if that zero is sharp. The strongest peak of energy loss can lie far higher. Over 8 eV ε₁ often grazes zero, so the plasmon can be many eV wide, and another zero could have counted. Its energy hasn't been tested against measurement.", "The remaining notes are on the crystal's structure and ground state.", "r²SCAN puts the magnetic metals Cr, Fe and Co too low in energy beside many of their compounds, so one that has been made can seem unstable, most of all where that element is among its competing phases.", "r²SCAN can give a metal moments that are too large, or that the real one lacks, and can choose the wrong order."], "structure": {"cell": {"a": 3.155, "c": 17.307}, "sites": [["Sc", "1a", 0, 0, 0], ["Sc", "2g", 0, 0, 0.1806], ["Sc", "2g", 0, 0, 0.3601], ["Mg", "1d", 0.5, 0.5, 0.5], ["Co", "2h", 0.5, 0.5, 0.0912], ["Co", "2h", 0.5, 0.5, 0.2761]], "relaxed_in": "r²SCAN", "starting_structure": "a calculated one, made by putting other elements into a structure from the Materials Project or the Crystallography Open Database and relaxing it with the learned potential PET-OMat"}, "values": {"unscreened_plasma_energy_of_free_electrons_eV": 3.8, "least_unscreened_plasma_energy_over_polarisations_eV": 3.27, "polarisation_of_plasmon_and_onset": "across c", "lowest_plasmon_eV": 13.23, "interband_onset_eV": null, "reflectance_percent": {"450 nm": 51, "550 nm": 46, "633 nm": 45, "650 nm": 45}, "permittivity_at_633_nm": {"ε1": 5.2, "ε2": 15}, "dip_in_reflectance": {"wavelength_nm": 650, "reflectance_percent": 45}, "interband_ε2": {"0.5 eV": 32, "0.75 eV": 25, "1 eV": 25, "1.25 eV": 19, "1.5 eV": 17, "2 eV": 15, "3 eV": 15, "5 eV": 9.0}, "colour_CIELAB": {"L*": 74, "a*": 0, "b*": -5, "C*": 5}, "sunlight_absorbed_by_an_opaque_piece_percent": 48, "daylight_through_a_10_nm_film_percent": 27, "width_of_hyperbolic_range_eV": 0.0, "absorption_of_a_small_sphere_in_water_um2_per_um3": {"400 to 700 nm": 14, "700 to 1350 nm": 7.0}, "mean_interband_ε2_from_800_to_2500_nm": 23}, "ground_state": {"method": "r²SCAN", "program": "dft", "energy_above_hull_meV_per_atom": 3, "magnetic_order": "ferromagnetic"}, "notes_on_the_results": {"notes": ["The free electrons' plasma energy is 3.80 eV (4.0 across c and 3.3 along c). The plasmon is given for light polarised across c, where the crystal conducts best. That polarisation's ε₁ first rises through zero at 0.78 eV, but with an ε₂ of 28 that is too damped to count as a plasmon. The lowest zero that is sharp, or has little loss, is the plasmon at 13.23 eV.", "For light polarised across c, the ε₂ of the transitions between bands is already over 1 at 0.3 eV, the lowest energy that is looked at, so no onset is given. A clear window, in which it stays under 1 just above the plasmon, is looked for only where the plasmon lies under 5 eV.", "At 633 nm, depending on the polarisation, it reflects 44% across c and 48% along c, a contrast of 4 points.", "The absorption of a small sphere of it in water has no strong, clear peak between 0.5 and 5 eV, but rises to 58 μm² per μm³ by 5 eV. The sphere's plasmon needs ε₁ near −3.5 and a small ε₂.", "From 1.08 eV to 1.44 eV, ε₁ is negative for one polarisation and positive for another, and that is the widest of several such stretches. But to count as hyperbolic it has to be larger in size than ε₂ in both, and no such range is 0.05 eV wide. Within that stretch it comes nearest at 1.20 eV, where ε is −2.8 + 22i across c and 2.2 + 18i along c."]}, "run_times": {"this_property": ["r²SCAN single point with independent-particle optics (10 atoms, 484 k-points, 242-point k-mesh for the optics, 167 bands, k·p interpolation between the k-points, spin-polarised): 4.5 min on 4 vCPUs (AMD EPYC)."]}}